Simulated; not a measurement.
{"formula": "Y4SnCBi", "space_group": "Cmcm", "property": "orbital make-up of the electronic states", "method": {"name": "r²SCAN, with Löwdin's projections of the states", "program": "our DFT code", "known_error": "In our tests on 61 crystals, our DFT code and VASP agreed within 0.05 eV on a centre and 1 point on a share nine times in ten, but another choice of orbitals often changes a share by 10 to 60% of itself, and typically moves a centre by 0.1 eV, or by 0.3 for an early metal's d and 0.7 for a metal's p."}, "notes": ["Our DFT code projects the states on free atoms' orbitals, made orthogonal by Löwdin's method, and our own script averages over energy, so counts and shares are approximate.", "A shell's centre is the mean energy of the middle 80% of its filled states, over all its element's atoms, and its marks are the means around their 10% and 90% points. Its count includes its share of the bonds, so a formally empty shell has one too.", "Energies are from the Fermi level, and states are counted down to −17 eV. A shell may have gaps between its marks, so its centre is a mean and needn't be a level. Weight in a distant band can pull a mark far out, and the centre too.", "Densities of states are of both spins, and are converged to about 5%, except beside narrow peaks and in dips. Those at the Fermi level are averaged over about 0.1 eV, so beside a steep edge they take in its tail.", "The rest of the states lies in shells that aren't named, such as most elements' outer s, or in no orbital, as between the atoms. Most metals' empty p shells aren't projected on, so their neighbours' counts and shares take in part of that weight.", "The d shell of Y is wide enough to take in part of the neighbours' states, so its weight in the filled states and at the Fermi level can be too high.", "These states are calculated without spin–orbit coupling, which would split Bi 6p and Sn 5p."], "values": {"filled_shells": {"Y 4d": {"electrons_per_atom": 1.9, "centre_eV": null, "lower_mark_eV": null, "upper_mark_eV": -0.6}, "Sn 5s": {"electrons_per_atom": 1.4, "centre_eV": -7.68, "lower_mark_eV": -7.9, "upper_mark_eV": -6.4}, "Sn 5p": {"electrons_per_atom": 3.3, "centre_eV": -2.18, "lower_mark_eV": -3.8, "upper_mark_eV": -1.4}, "C 2p": {"electrons_per_atom": 3.3, "centre_eV": -2.76, "lower_mark_eV": -4.1, "upper_mark_eV": -1.7}, "Bi 6s": {"electrons_per_atom": 1.6, "centre_eV": -11.65, "lower_mark_eV": -11.8, "upper_mark_eV": -11.0}, "Bi 6p": {"electrons_per_atom": 3.9, "centre_eV": -3.21, "lower_mark_eV": -4.2, "upper_mark_eV": -2.2}}, "states_at_the_fermi_level_per_eV_per_atom": 0.58, "mean_states_per_eV_per_atom_in_ranges_from_the_fermi_level": {"−1.5 to 0 eV": 0.19, "−0.3 to 0 eV": 0.39, "0 to 0.3 eV": 0.81, "0 to 1.5 eV": 0.85}, "shares_at_the_fermi_level_percent": {"Y 4d": 90, "Sn 5p": 2, "C 2p": 1, "Bi 6p": 1, "the rest": 5}, "states_at_the_fermi_level_per_eV_per_atom_of_its_element": {"Y 4d": 0.91, "Sn 5s": 0.01, "Sn 5p": 0.099, "C 2p": 0.06, "Bi 6s": 0.009, "Bi 6p": 0.052}}, "structure": {"cell": {"a": 6.814, "b": 15.904, "c": 6.82}, "sites": [["Y", "4c", 0, 0.0906, 0.25], ["Y", "4c", 0, 0.4051, 0.25], ["Y", "8d", 0.25, 0.25, 0], ["Sn", "4c", 0, 0.891, 0.25], ["C", "4c", 0, 0.2496, 0.25], ["Bi", "4c", 0, 0.6058, 0.25]], "relaxed_in": "r²SCAN", "starting_structure": "a calculated one from the Alexandria database"}, "ground_state": {"method": "r²SCAN", "program": "our DFT code", "energy_above_hull_meV_per_atom": 42, "magnetic_order": "none"}, "notes_on_the_results": {"notes": ["Part of Y 4d lies far down, among the s bands, which pull its lower mark down to −7.6 eV, and can pull its centre too, which comes out at −2.75 eV, so neither is given as a value.", "Within 1.5 eV of the Fermi level the density of states, per eV and atom and averaged over about 0.1 eV, is highest (1.36) at +1.45 eV. Within 1.5 eV of the Fermi level it is lowest (0.043) at −0.65 eV."]}, "run_times": {"this_property": ["Our DFT code, r²SCAN single point with density of states (14 atoms, 180 k-points, 1,210-point k-mesh for the density of states): 32 s on 16 vCPUs (AMD EPYC)."]}}